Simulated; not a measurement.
{"formula": "HfCl4", "space_group": "P2/c", "property": "refractive index and optical absorption", "method": {"name": "r²SCAN+rVV10 by independent particles, moved to HSE06's gap, without excitons, local fields, phonons or spin–orbit coupling", "program": "dft", "known_error": "In our tests on 54 crystals with direct gaps over 1.2 eV, it missed the refractive index measured below the gap by 3% on average, while Abbe numbers were about a quarter too high, and absorption near the edge was often only half the measured."}, "notes": ["Local fields would lower the index and the absorption most for light polarised perpendicular to its chains.", "The onsets rest on HSE06's gap, which is too narrow in such halides, and leave out excitons, which lower a real edge and so take back part of that error. In our tests on five, that gap lay from 1.5 eV under the measured edge of absorption to 0.3 above it.", "Coordinates of k are in the reciprocal axes of the conventional cell.", "The remaining notes are on the crystal's structure and ground state.", "The gap of a halide in r²SCAN+rVV10 is typically 25 to 35% too narrow, by our tests."], "values": {"refractive_index_at_long_wavelengths": 1.87, "electronic_permittivity": 3.5, "refractive_index_at_589_nm": 1.91, "refractive_index_at_589_nm_by_polarisation": {"at 35° from a": 1.88, "along b": 1.9, "at 54° from c": 1.96}, "birefringence_at_long_wavelengths": 0.074, "birefringence_at_589_nm": 0.084, "abbe_number": 30, "onset_of_direct_absorption_at_1_per_μm_eV": 5.35, "onset_above_band_gap_eV": 0.15, "onset_of_direct_absorption_at_10_per_μm_eV": 5.54, "direct_absorption_at_589_nm_per_μm": 0, "efficiency_of_an_ideal_solar_cell_0.5_μm_thick_by_direct_absorption_percent": 0.0}, "structure": {"cell": {"a": 6.282, "b": 7.313, "c": 6.172, "beta": 108.92}, "sites": [["Hf", "2e", 0, 0.1646, 0.25], ["Cl", "4g", 0.2292, 0.1094, 0.9966], ["Cl", "4g", 0.2557, 0.3661, 0.4829]], "relaxed_in": "r²SCAN+rVV10", "starting_structure": "a measured one from the Crystallography Open Database"}, "ground_state": {"method": "r²SCAN+rVV10", "program": "dft", "energy_above_hull_meV_per_atom": 0, "magnetic_order": "none"}, "notes_on_the_results": {"notes": ["Every transition is moved up by 0.89 eV, which makes the least direct gap 5.24 eV, as in HSE06. The band gap in HSE06 is 5.19 eV, and without phonons nothing is absorbed between the two.", "The transition across r²SCAN+rVV10's least direct gap, at a point near k = (0.38, 0, −0.46), is weak: its Kane energy 2|p|²/m is 0.06 eV, as a mean over polarisations. The first transition at that point whose mean Kane energy is 1 eV or more lies 0.46 eV higher.", "Some polarisation reaches 1 per μm at 5.30 eV, and at 5.42 eV all of them do, a spread of 0.12 eV. The first polarisation lies nearly perpendicular to the bc plane and the last at 23° from c, 76° apart.", "Up to 12 eV, the mean ε₂, smoothed, has peaks of 6.1 at 6.4 eV, 4.4 at 9.4 eV and 4.0 at 10.9 eV."]}, "run_times": {"this_property": ["HSE06 single point with band energies (10 atoms, 3×3×3 k-mesh, bands at 10 k-points): 17 s on 16 vCPUs (AMD EPYC).", "r²SCAN+rVV10 single point with independent-particle optics, 2 runs (10 atoms, 60 k-points): 33 s (1 k-point for the optics, 35 empty bands) and 3.0 min (59 empty bands) on 4 vCPUs (AMD EPYC).", "Together these used 19 vCPU-minutes."]}}